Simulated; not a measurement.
{"formula": "Ca2RhPt2", "space_group": "Immm", "property": "plasma frequency and Fermi velocity", "method": {"name": "r²SCAN", "program": "The DFT code and BoltzTraP2 26.3.1", "known_error": "In our tests on 28 metals, its plasma frequencies missed the measured ones by 13% in the median and were mostly too high, most of all in the magnets Fe and FeSn, at 1.7 and 2.6 times the measured."}, "notes": ["BoltzTraP2 interpolated the bands from 320 irreducible k-points. The sums over the Fermi surface are at 300 K, without spin–orbit coupling. The plasma frequency is Drude's, unscreened. All electrons are taken to have one mean free path λ, which isn't calculated. Correlations that make electrons heavier are left out."], "structure": {"cell": {"a": 4.504, "b": 5.294, "c": 8.667}, "sites": [["Ca", "4i", 0, 0, 0.3025], ["Rh", "2b", 0, 0.5, 0.5], ["Pt", "4g", 0, 0.2545, 0]], "relaxed_in": "r²SCAN", "starting_structure": "a calculated one from the Alexandria database"}, "values": {"plasma_frequency_eV": 3.78, "rms_fermi_velocity_1e5_m_per_s": 5.92, "resistivity_times_mean_free_path_1e-16_ohm_m2": 22.9, "lowest_plasma_frequency_eV": 1.62, "highest_plasma_frequency_eV": 4.49, "resistivity_times_mean_free_path_along_best_axis_1e-16_ohm_m2": 15.6, "resistivity_times_mean_free_path_along_worst_axis_1e-16_ohm_m2": 98.3}, "ground_state": {"method": "r²SCAN", "program": "dft", "energy_above_hull_meV_per_atom": 48, "magnetic_order": "none"}, "notes_on_the_results": {"notes": ["The plasma frequency is 4.49 eV along b, 4.48 along a and 1.62 along c, with a root mean square of 3.78. On their own k-mesh, these sums have 0.32 states per eV and atom at the Fermi level.", "The resistivity times λ is 15.6 × 10⁻¹⁶ Ω m² along b, 17.7 along a and 98.3 along c, with a harmonic mean of 22.9."]}, "run_times": {"this_property": ["r²SCAN single point with band energies, 3 runs (5 atoms, 480 k-points): from 17 s (bands at 129 k-points) to 22 s (bands at 320 k-points) on 4 vCPUs (AMD EPYC), summing to 57 s.", "BoltzTraP2, band interpolation and Boltzmann transport, 2 runs (5 atoms, 4 bands): 8 s (129 irreducible k-points) and 8 s (320 irreducible k-points) on 4 vCPUs (AMD EPYC).", "Together these used 4.9 vCPU-minutes."]}}